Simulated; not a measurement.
{"formula": "ZrCoAs", "space_group": "Pnma", "property": "barrier to an atom's migration", "of": {"atom": "As", "mechanism": "interstitial", "path": "the easiest"}, "method": {"name": "r²SCAN in a supercell, on paths from nudged elastic bands in the learned potential PET-OMat", "program": "The DFT code, with UPET 0.3.1 and ASE 3.30 for the paths", "known_error": ""}, "notes": ["The barrier is the least energy, above the lowest form of one isolated interstitial, at which the hops that were found join into an endless path. The energy to make the interstitial, its binding to other defects, and zero-point motion are left out.", "The potential's own figures and the hops' lengths come from structures that the learned potential PET-OMat relaxed and DFT didn't. The potential was trained on PBE.", "PET-OMat takes no spins as input, and learned mostly from parallel ones.", "Fixed settings of the search for hops, unless a run says otherwise: BFGS relaxes the defect's forms to 0.015 eV/Å or for 150 steps, whichever comes first. Each hop is first relaxed halfway along, in up to 5 of the roomiest ways past the atoms in between. Only hops that may bear on a barrier, and a few more, get a band, by one of those ways. Another way gets one only if its middle lies below that band's top, so a lower way can be missed. A band starts with 5 to 9 images between its ends, and has springs of 1 eV/Å² and the improved tangent. FIRE moves it to 0.3 eV/Å or for 25 steps, and then, with its top image climbing and looser limits for the others, to 0.04 eV/Å or for 80 steps. A band that passes a resting place is split there. A top image that hasn't settled is then moved on its own, by BFGS. A hop is given up if its ends relax to other places, if over 0.12 eV/Å is left on its top image, or if an atom jumps over 2.2 Å between images. In a larger cell BFGS relaxes each form and saddle to 0.01 eV/Å or for 110 steps, with a saddle kept from moving along its unstable mode, or along its band if none is found. It counts as lost there if its fastest atom's distance to one of its 4 nearest neighbours changes by over 0.3 Å. Any band still running 120 minutes into the search is stopped, and so is any relaxation at 180 minutes.", "Fixed settings of the denser bands in PET-OMat: up to 12 hops that still have no saddle, and may decide the easiest path or the barrier that was asked for, get such bands from two starts, and keep the lower. Those have 7 to 35 images between their ends, whatever number the run has set, and springs of 5 eV/Å². FIRE moves them whole for up to 250 steps, and only then do their top images climb, by BFGS. They are given up 220 minutes into the search, and in this potential the search's other two limits on time are 180 minutes longer than usual.", "Fixed settings of DFT's correction of a hop: it takes up to 10 quasi-Newton steps, which start from the potential's force constants and move no atom over 0.2 Å. They end once the next is predicted to change the energy by under 0.02 eV, or 0.06 after the last that is allowed, and that change is added. A saddle whose first forces reach 0.15 eV/Å (rms) is also tested by a step off it, if any step is left.", "The remaining notes are on the crystal's structure and ground state.", "r²SCAN puts the magnetic metals Cr, Fe and Co too low in energy beside many of their compounds, so one that has been made can seem unstable, most of all where that element is among its competing phases."], "caution": "Some of these results are doubtful; see the notes after them.", "structure": {"cell": {"a": 6.517, "b": 3.842, "c": 7.223}, "sites": [["Zr", "4c", 0.0158, 0.25, 0.1891], ["Co", "4c", 0.137, 0.25, 0.5628], ["As", "4c", 0.271, 0.25, 0.888]], "relaxed_in": "r²SCAN", "starting_structure": "a calculated one from the Materials Cloud three-dimensional crystals database, as copied in the data set Massive Atomic Diversity"}, "values": {"barrier_eV": 1.05, "path_crosses_the_crystal": "along a", "hops_calculated_in_DFT": [{"between": "form A and form B", "atoms_move_by_Å": [1.58, 1.28], "saddle_above_the_lowest_form_eV": 0.5}, {"between": "form A and form B", "atoms_move_by_Å": [2.19, 1.28], "saddle_above_the_lowest_form_eV": 1.05}, {"between": "form B and form B", "atoms_move_by_Å": [2.13, 1.0, 1.0], "saddle_above_the_lowest_form_eV": 1.38}, {"between": "form A and form A", "atoms_move_by_Å": [2.8, 1.64], "saddle_above_the_lowest_form_eV": 1.44}], "energy_above_the_lowest_form_eV": {"form A": 0.0, "form B": 0.07}, "neighbours_of_the_atom_that_moves_farthest": {"at_the_limiting_saddle": "2 Co at 2.32 Å, 3 Zr at 2.40 to 2.57 Å and 2 As at 2.48 to 2.66 Å", "nearest_other_atom_there": "As at 3.22 Å", "nearest_Co_there_had_they_not_moved": "2.20 to 2.34 Å"}, "by_the_learned_potential_alone": {"barrier_without_size_correction_eV": 0.89, "energies_along_the_limiting_hop_without_size_correction_eV": [0.0, 0.24, 0.72, 0.89, 0.65, 0.33, 0.12], "limiting_hop_bows_by_Å": 0.1}}, "ground_state": {"method": "r²SCAN", "program": "dft", "energy_above_hull_meV_per_atom": 35, "magnetic_order": "antiferromagnetic", "kind_of_order_is_decided_in_this_method": false}, "notes_on_the_results": {"notes": ["Those differ slightly, which adds to the error of any difference between the runs, and can by itself fail a check.", "The supercell has 48 atoms and repeats every 9.7 Å, with the crystal's lattice held. The interstitial is neutral, since the crystal comes out as a metal. If the real one has a gap, its interstitial may be charged, and have another barrier.", "As the potential relaxes it in this supercell, without DFT, the interstitial can rest in several forms. Form A is at (0.20, 0.75, 0.16), with 1 Co at 2.11 Å, 1 As at 2.37 Å and 5 Zr at 2.55 to 2.82 Å. Form B, which is 0.12 eV higher, is a pair of As atoms 2.27 Å apart, in place of one on a site of As.", "The barrier isn't corrected for the strain between the defect and its periodic copies, which is often worth 0.1 eV. The potential's correction, from a cell of 288 atoms (16.8 Å), wasn't applied, since its energies shift there against each other by up to 0.31 eV, which is more than strain would explain, so the cell's size may matter more than usual. With the larger cell's energies, the potential's own barrier would go from 0.89 to 0.84 eV. No elastic band was run there, and its forms and saddles were only relaxed again, so one of them may have turned into another.", "The supercell's net moment is 0.8 μB with the interstitial at rest, and 1.2 at the saddle. Each was started from one pattern of spins, and other states of the spins or orbitals, which weren't searched, could shift the barrier.", "On the potential's interstitial and saddle, r²SCAN found forces of 0.20 eV/Å (rms). Relaxing them in r²SCAN moved atoms by up to 0.13 Å. That took 2 steps for the interstitial and 2 steps for the saddle.", "Joining hops into one network in all three directions takes 1.38 eV, by a calculation that rests partly on structures which only the potential relaxed.", "In the supercell the potential has 0.89 eV for the saddle that limits its own easiest path, and on the same structures, with no atom moved, a second potential, MACE-MPA-0, has 0.85 eV.", "The search follows a limited number of forms and hops, and can miss a lower path. Of 11 candidate hops, 10 were followed to a saddle, and 6 of those proved to be several hops in a row. The search dropped 1 of the 11 beforehand, for lying over about 5 eV halfway or for sliding to another resting place.", "The remaining notes are on the crystal's structure and ground state.", "The crystal lies 35 meV per atom above another structure of this formula, one built by analogy with a form of ZrIrAs, in space group F-43m.", "The magnetic order is undecided, since the lowest states are too close to rank with confidence. DFT often gives a metal weak moments that the real one lacks, so this one's may not be real.", "The ground state's bands, in r²SCAN, touch or overlap only slightly, and that functional can close a real gap."]}, "run_times": {"this_property": ["The learned potential PET-OMat, relaxations and nudged elastic bands for an interstitial's hops, then single points of the smaller cell in MACE-MPA-0 (49 atoms, at least 10 paths, minima and saddles relaxed again with 289 atoms): 46 min on 16 vCPUs (AMD EPYC).", "The learned potential PET-OMat, finite-difference Hessian to precondition DFT's steps, 6 runs (49 atoms): 18 to 35 s each on 4 vCPUs, summing to 2.8 min.", "r²SCAN single point, 8 runs (49 atoms, 72 k-points, spin-polarised): 4.4 to 12 min each on 16 vCPUs (AMD EPYC), summing to 56 min.", "r²SCAN single point, with its SCF unconverged, 9 runs (49 atoms, 72 k-points, spin-polarised): 38 to 82 min each on 16 vCPUs, summing to 10 h.", "r²SCAN single point, 9 runs (49 atoms, 72 k-points, spin-polarised): 30 min to 3.2 h each on 32 vCPUs, summing to 17 h.", "r²SCAN single point, 3 runs (49 atoms, 72 k-points, spin-polarised): 36 to 72 min each on 16 vCPUs (AMD EPYC), summing to 2.5 h.", "Together these used 780 vCPU-hours."]}}